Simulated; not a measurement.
{"material": "amorphous Al₅₉Si₄₁ oxide", "family": "silicate glasses and oxynitrides", "design": {"base": "Si", "second": "Al", "second_percent": 59, "third": null, "third_percent": 0, "fourth": null, "fourth_percent": 0, "nitrogen": 0}, "nominal_atomic_percent": {"Al": 21.81, "O": 63.03, "Si": 15.16}, "method": "One cell of this glass, which learned potentials quenched from the melt and DFT then relaxed. One cell's values scatter about the glass's. Springs kept the hot anions from pairing. So fast a quench leaves more disorder than a real glass has, and the composition may really crystallise or unmix. VASP then calculated the cells in r²SCAN+rVV10 at one k-point, without spin. A learned potential proposes how the ions follow a strain or a field, and directions in which it slides are pinned. That can leave one cell's modulus a fifth too high. The moduli are Voigt's averages, an upper bound. Neighbours are counted within 1.32 times the cation's usual distance to its three nearest anions, and their means are over the cations. The mean bond length averages each kind of bond's median. The formation energy is from the elements' crystals and molecules, with no correction. The electrons' responses are plain r²SCAN's. The spectrum is of independent electrons on a finer mesh, with the empty bands raised by HSE06's shift. Tauc's line is fitted where α is 30,000 to 200,000 per cm, and no gap is given where it ends well below the cells' lowest transitions. The index is at 633 nm, from ε∞ in a finite field, with that spectrum's dispersion.", "check_against_measurements": {"summary": "Against measurements on dense films and bulk glasses of oxides and oxynitrides, this method's mean error, and its root-mean-square error in a change, were: density 1% low and 5% (45 cases); Young's modulus 18% low and 21% (29 cases); index 1% high and 3% (34 cases); dielectric constant κ 3% low and 37% (76 cases); Tauc gap 13% low and 23% (31 cases, and 1 with no value). Over amorphous materials of all sorts, they were 1% high and 2% for 50 bond lengths, and 1% high and 13% for 53 coordination numbers. No formation energy or thermal conductivity was compared.", "properties": {"density": {"bar": "met", "least_change_taken_as_resolved": "12%"}, "Young's modulus": {"bar": "missed, with an error in a change of 21% (23% among films), against a bar of 11% and 64% for predicting no change", "least_change_taken_as_resolved": "26%"}, "refractive index": {"bar": "missed, with an error in a change of 4.1% among films, against a bar of 3.5% and 19% for predicting no change", "least_change_taken_as_resolved": "7%"}, "dielectric constant κ": {"bar": "missed, with an error in a change of 37% (45% among films), against a bar of 15% and 90% for predicting no change", "least_change_taken_as_resolved": "57%"}, "Tauc gap": {"bar": "missed, with an error in a change of 23%, against a bar of 9% and 39% for predicting no change", "least_change_taken_as_resolved": "26%"}, "mean bond length": {"bar": "missed, with an error in a change of 2.7% among films, against a bar of 2% and 22% for predicting no change", "least_change_taken_as_resolved": "4%"}, "mean coordination number": {"bar": "missed, with an error in a change of 13% (15% among films), against a bar of 10% and 69% for predicting no change", "least_change_taken_as_resolved": "17%"}}}, "atoms_in_the_cell": {"Al": 22, "O": 63, "Si": 15}, "density_g_per_cm3": 2.653, "youngs_modulus_gpa": 95.866, "mean_coordination": 4.162, "mean_bond_length_angstrom": 1.72, "formation_energy_ev_per_atom": -3.053, "static_dielectric_constant": 5.847, "refractive_index": 1.571, "tauc_gap_ev": 6.084, "bulk_modulus_gpa": 63.151, "shear_modulus_gpa": 38.439, "electronic_dielectric_constant": 2.435, "hse06_gap_between_levels_at_gamma_ev": 5.48, "failures": [], "structure_from_the_learned_potential": {"cubic_cell_side_angstrom": 10.831, "positions_angstrom": {"Al": [[4.724, 3.959, 7.585], [6.812, 8.005, 6.265], [6.639, 8.217, 1.434], [7.421, 0.292, 5.549], [3.963, 7.693, 4.911], [9.573, 3.809, 10.792], [2.041, 2.34, 3.87], [9.287, 2.087, 7.34], [3.006, 0.759, 1.167], [5.113, 10.239, 6.668], [2.624, 5.916, 1.005], [7.603, 5.554, 0.644], [10.166, 2.638, 4.926], [10.362, 4.82, 7.678], [7.198, 2.244, 10.811], [5.661, 2.117, 2.201], [1.405, 8.395, 10.023], [4.296, 10.805, 3.902], [0.065, 6.515, 0.692], [6.529, 6.37, 3.515], [8.533, 1.198, 2.649], [10.807, 8.163, 4.544]], "O": [[6.239, 2.738, 3.724], [4.254, 3.94, 9.247], [1.065, 5.708, 1.95], [5.164, 8.517, 5.981], [7.849, 10.778, 3.696], [9.478, 8.612, 3.52], [1.884, 10.027, 9.583], [10.807, 6.431, 4.151], [1.008, 9.59, 4.33], [7.801, 9.28, 5.545], [10.778, 8.045, 6.274], [6.263, 1.325, 9.665], [0.658, 3.733, 3.971], [1.63, 6.709, 10.566], [0.674, 1.458, 4.869], [3.813, 10.117, 7.738], [2.726, 9.858, 1.332], [4.408, 0.888, 2.404], [0.881, 5.813, 7.288], [9.396, 5.719, 0.706], [2.851, 0.659, 4.633], [8.857, 2.711, 3.638], [3.962, 9.015, 3.585], [10.13, 0.841, 2.24], [7.722, 3.978, 5.57], [10.76, 8.324, 0.325], [8.1, 8.682, 0.688], [1.476, 10.544, 6.796], [3.757, 4.541, 6.225], [7.546, 4.991, 3.195], [2.435, 5.635, 4.088], [3.332, 1.85, 10.731], [10.226, 4.275, 9.272], [10.16, 3.45, 6.529], [0.564, 1.044, 10.817], [3.41, 7.254, 1.736], [7.191, 6.2, 9.913], [1.757, 8.194, 8.17], [5.45, 3.038, 0.734], [3.275, 4.392, 0.783], [6.89, 8.231, 3.303], [10.403, 1.218, 8.303], [7.083, 7.864, 7.911], [8.877, 1.294, 5.793], [7.813, 3.865, 0.331], [5.21, 2.288, 7.306], [10.686, 3.293, 1.219], [2.534, 7.54, 5.851], [9.483, 10.232, 9.901], [6.655, 0.162, 7.259], [5.218, 9.115, 1.224], [6.083, 5.072, 7.379], [6.459, 6.489, 1.649], [9.283, 7.674, 9.274], [1.774, 1.67, 2.209], [4.813, 6.104, 4.261], [7.182, 6.514, 5.395], [7.195, 1.423, 1.581], [9.009, 1.934, 10.438], [3.495, 3.346, 3.9], [5.562, 0.137, 5.082], [7.766, 2.52, 7.984], [8.615, 5.729, 7.518]], "Si": [[3.68, 4.768, 4.662], [8.088, 9.171, 3.919], [10.107, 0.893, 9.825], [2.273, 9.854, 8.031], [6.43, 1.63, 8.112], [9.3, 8.775, 10.488], [1.421, 0.006, 5.204], [4.043, 3.303, 10.696], [7.353, 5.24, 6.487], [0.306, 1.781, 1.411], [0.936, 5.327, 3.569], [7.991, 6.845, 8.728], [3.791, 8.785, 1.88], [1.251, 7.293, 6.829], [7.531, 3.628, 4.0]]}}, "structure_relaxed_by_dft": {"cubic_cell_side_angstrom": 10.819, "positions_angstrom": {"Al": [[4.716, 3.958, 7.571], [6.815, 7.994, 6.251], [6.619, 8.21, 1.425], [7.417, 0.293, 5.543], [3.965, 7.69, 4.91], [9.563, 3.811, 10.792], [2.044, 2.333, 3.877], [9.281, 2.09, 7.326], [2.997, 0.752, 1.172], [5.116, 10.226, 6.665], [2.623, 5.913, 1.005], [7.594, 5.547, 0.652], [10.158, 2.635, 4.915], [10.37, 4.806, 7.673], [7.188, 2.243, 10.801], [5.653, 2.104, 2.195], [1.396, 8.392, 10.012], [4.297, 10.797, 3.904], [0.066, 6.515, 0.703], [6.519, 6.362, 3.505], [8.528, 1.195, 2.641], [10.78, 8.144, 4.532]], "O": [[6.235, 2.733, 3.711], [4.25, 3.93, 9.235], [1.065, 5.702, 1.948], [5.169, 8.511, 5.976], [7.838, 10.771, 3.688], [9.46, 8.595, 3.497], [1.876, 10.027, 9.579], [10.769, 6.41, 4.148], [0.998, 9.567, 4.317], [7.799, 9.271, 5.534], [10.755, 8.029, 6.263], [6.26, 1.324, 9.653], [0.656, 3.72, 3.966], [1.628, 6.714, 10.561], [0.67, 1.454, 4.861], [3.801, 10.111, 7.716], [2.701, 9.843, 1.348], [4.401, 0.88, 2.402], [0.892, 5.805, 7.276], [9.388, 5.709, 0.714], [2.847, 0.65, 4.628], [8.855, 2.707, 3.622], [3.964, 9.012, 3.591], [10.123, 0.82, 2.234], [7.721, 3.971, 5.555], [10.744, 8.32, 0.336], [8.078, 8.676, 0.679], [1.454, 10.532, 6.786], [3.732, 4.549, 6.234], [7.549, 4.991, 3.18], [2.423, 5.633, 4.089], [3.325, 1.842, 10.723], [10.215, 4.279, 9.272], [10.154, 3.449, 6.519], [0.571, 1.054, 10.805], [3.407, 7.241, 1.755], [7.2, 6.185, 9.904], [1.738, 8.192, 8.167], [5.445, 3.032, 0.734], [3.266, 4.384, 0.791], [6.869, 8.223, 3.293], [10.398, 1.226, 8.29], [7.092, 7.846, 7.895], [8.868, 1.3, 5.78], [7.804, 3.858, 0.343], [5.211, 2.29, 7.285], [10.666, 3.286, 1.235], [2.538, 7.547, 5.852], [9.482, 10.222, 9.881], [6.658, 0.16, 7.256], [5.201, 9.116, 1.223], [6.08, 5.062, 7.361], [6.44, 6.483, 1.64], [9.289, 7.663, 9.263], [1.779, 1.666, 2.213], [4.806, 6.098, 4.264], [7.182, 6.505, 5.377], [7.185, 1.41, 1.576], [8.998, 1.935, 10.427], [3.493, 3.342, 3.905], [5.567, 0.14, 5.077], [7.763, 2.529, 7.97], [8.618, 5.712, 7.507]], "Si": [[3.669, 4.77, 4.667], [8.073, 9.162, 3.905], [10.101, 0.898, 9.813], [2.26, 9.852, 8.021], [6.429, 1.631, 8.099], [9.289, 8.77, 10.476], [1.41, 10.819, 5.192], [4.035, 3.297, 10.687], [7.354, 5.233, 6.473], [0.311, 1.775, 1.42], [0.926, 5.315, 3.564], [7.998, 6.828, 8.714], [3.779, 8.776, 1.89], [1.251, 7.29, 6.82], [7.53, 3.625, 3.984]]}}, "run_times": ["melt and quench on the learned potential PET-MAD-S 1.6 (with VASP's single points, to correct its pressure), 4 runs (100 atoms): 6,080 to 8,054 s each on 4 vCPUs (AMD EPYC).", "r²SCAN+rVV10 relaxation in VASP, 6 runs (100 to 103 atoms): 155 to 364 s each on 16 vCPUs (AMD EPYC).", "r²SCAN response to a field in VASP, 4 runs (100 to 103 atoms): 439 to 1,642 s each on 16 vCPUs (AMD EPYC, Intel Xeon).", "r²SCAN+rVV10 force constants in VASP, 4 runs (100 to 103 atoms): 349 to 525 s each on 16 vCPUs (AMD EPYC, Intel Xeon).", "r²SCAN+rVV10 elastic constants in VASP, 6 runs (100 to 103 atoms): 542 to 925 s each on 16 vCPUs (AMD EPYC).", "HSE06 levels in VASP, 4 runs (100 to 103 atoms): 79 to 111 s each on 16 vCPUs (AMD EPYC, Intel Xeon).", "r²SCAN optical spectrum in VASP, 4 runs (100 to 103 atoms): 299 to 485 s each on 16 vCPUs (AMD EPYC).", "melt and quench on the learned potential PET-MAD-S 1.6, 2 runs (100 to 103 atoms): 3,908 to 9,399 s each on 4 vCPUs (AMD EPYC, Intel Xeon)."]}